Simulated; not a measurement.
{"formula": "Ru5Si3", "space_group": "Pbam", "property": "surface energy and work function", "of": {"face": "(0 1 0)", "termination": "half a plane of RuSi, with Ru at 1.07 Å beneath it as cut"}, "method": {"name": "r²SCAN on a slab", "program": "dft", "known_error": "In our r²SCAN tests, work functions were 0.2 eV too low on average and up to 0.7 (37 faces of 16 crystals), and five elements' mean surface energies within 21% of measurement; compounds' are untested."}, "notes": ["The surface stress is rough: in our test on one face of a metal, it went from 0.8 to 1.9 N/m with the mesh and the thickness.", "The cut leaves half of one plane on each side, and a face that ends in a whole plane can have very different values.", "The cut breaks 33.3 Ru–Si (2.37 to 2.63 Å) and 23.8 Ru–Ru (2.75 to 2.87 Å) bonds per nm², for the two new faces together.", "The slab is bare and stoichiometric. A learned potential (PET-OMat) chose its cut and starting positions, from which r²SCAN relaxed it. A reconstruction may have been missed, and no other thickness was tried."], "caution": "The crystal's structure or ground state is in some doubt; see the notes after the results.", "structure": {"cell": {"a": 5.234, "b": 9.784, "c": 4.018}, "sites": [["Ru", "2a", 0, 0, 0], ["Ru", "4g", 0.1579, 0.2731, 0], ["Ru", "4h", 0.1654, 0.6094, 0.5], ["Si", "2c", 0, 0.5, 0], ["Si", "4h", 0.1302, 0.8636, 0.5]], "relaxed_in": "r²SCAN", "starting_structure": "a calculated one from the Materials Project", "slab": {"atoms": 64, "thickness_A": 19.6, "surface_cell": {"a": 5.23, "b": 8.04, "gamma": 90.0}}}, "values": {"surface_energy_J_per_m2": 2.49, "work_function_eV": 4.64, "tensile_surface_stress_averaged_over_directions_N_per_m": 3.8, "outer_atoms_move_out_from_slab_middle_A": {"Ru": -0.21, "Si": -0.14}}, "ground_state": {"method": "r²SCAN", "program": "dft", "energy_above_hull_meV_per_atom": 38, "magnetic_order": "none"}, "notes_on_the_results": {"notes": ["Another cut of this face gives 2.37 J/m², as the mean of its two sides.", "The remaining notes are on the crystal's structure and ground state.", "Learned potentials relaxed some other structures of this formula and put them higher, and DFT didn't calculate them, so one may still be lower."]}, "run_times": {"this_property": ["The learned potential PET-OMat, first guess at the structure, which DFT may not use (16 atoms): 6 s on 4 vCPUs (AMD EPYC).", "The learned potential PET-OMat, screening and relaxations of candidate slabs, 4 runs: from 53 s (at most 112 atoms, 1 face) to 3.6 min (at most 112 atoms, 14 faces) on 16 vCPUs (AMD EPYC), summing to 6.5 min.", "r²SCAN relaxation in a fixed cell, 5 runs (cell with vacuum): from 67 s (32 atoms, 63 k-points, 6 steps) to 1.9 min (64 atoms, 20 k-points, 10 steps) on 16 vCPUs, summing to 7.5 min.", "r²SCAN single point, 10 runs: from 16 s (16 atoms, 1,092 k-points) to 4.7 min (64 atoms, 77 k-points, cell with vacuum) on 16 vCPUs (AMD EPYC), summing to 12 min.", "Together these used 7.0 vCPU-hours.", "These runs were for 5 cuts of its faces together."]}}